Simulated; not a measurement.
{"formula": "ScTi2Al5", "space_group": "I4/mmm", "property": "plasma frequency and Fermi velocity", "method": {"name": "r²SCAN", "program": "The DFT code and BoltzTraP2 26.3.1", "known_error": "In our tests on 28 metals, its plasma frequencies missed the measured ones by 13% in the median and were mostly too high, most of all in the magnets Fe and FeSn, at 1.7 and 2.6 times the measured."}, "notes": ["BoltzTraP2 interpolated the bands from 157 irreducible k-points. The sums over the Fermi surface are at 300 K, without spin–orbit coupling. The plasma frequency is Drude's, unscreened. All electrons are taken to have one mean free path λ, which isn't calculated. Correlations that make electrons heavier are left out."], "structure": {"cell": {"a": 4.003, "c": 16.61}, "sites": [["Sc", "2a", 0, 0, 0], ["Ti", "4e", 0, 0, 0.2429], ["Al", "2b", 0, 0, 0.5], ["Al", "8g", 0, 0.5, 0.1289]], "relaxed_in": "r²SCAN", "starting_structure": "a calculated one from the Alexandria database"}, "values": {"plasma_frequency_eV": 3.59, "rms_fermi_velocity_1e5_m_per_s": 3.86, "resistivity_times_mean_free_path_1e-16_ohm_m2": 16.4, "lowest_plasma_frequency_eV": 3.06, "highest_plasma_frequency_eV": 3.83, "resistivity_times_mean_free_path_along_best_axis_1e-16_ohm_m2": 15.0, "resistivity_times_mean_free_path_along_worst_axis_1e-16_ohm_m2": 20.0}, "ground_state": {"method": "r²SCAN", "program": "dft", "energy_above_hull_meV_per_atom": 22, "magnetic_order": "none"}, "notes_on_the_results": {"notes": ["The plasma frequency is 3.83 eV in the ab plane and 3.06 along c, with a root mean square of 3.59. On their own k-mesh, these sums have 0.55 states per eV and atom at the Fermi level.", "The resistivity times λ is 15.0 × 10⁻¹⁶ Ω m² in the ab plane and 20.0 along c, with a harmonic mean of 16.4."]}, "run_times": {"this_property": ["r²SCAN single point with band energies, 2 runs (8 atoms, 400 k-points): 9 s (bands at 60 k-points) and 13 s (bands at 157 k-points) on 4 vCPUs (AMD EPYC).", "r²SCAN single point with band energies (8 atoms, 400 k-points, bands at 320 k-points): 9 s on 16 vCPUs (Intel Xeon).", "BoltzTraP2, band interpolation and Boltzmann transport, 2 runs (8 atoms, 5 bands): 3 s (60 irreducible k-points) and 3 s (157 irreducible k-points) on 4 vCPUs (Intel Xeon).", "Together these used 4.3 vCPU-minutes."]}}